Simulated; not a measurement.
{"formula": "BaSr2Sc2O6", "space_group": "I4/mmm", "property": "lattice thermal conductivity", "of": {"temperature_K": 300}, "method": {"name": "harmonic phonons by finite displacements in r²SCAN", "program": "Our DFT code for the forces and phonopy 4.13 for the interpolation, with our own scripts for the force constants and sums", "known_error": "In our tests of r²SCAN, 11 of 136 crystals with a measured structure had an imaginary mode, and in 7 crystals whose lowest mode was at 20i to 73i cm⁻¹, VASP's lay within 9 cm⁻¹ of it."}, "notes": ["Wavevectors q are in the reciprocal axes of the conventional cell.", "The remaining notes are on the crystal's structure and ground state.", "The gap in r²SCAN is typically 20 to 30% too narrow, by our tests."], "caution": "Some of these results are doubtful; see the notes after them.", "structure": {"cell": {"a": 4.098, "c": 20.676}, "sites": [["Ba", "2a", 0, 0, 0], ["Sr", "4e", 0, 0, 0.1824], ["Sc", "4e", 0, 0, 0.3924], ["O", "4e", 0, 0, 0.2989], ["O", "8g", 0, 0.5, 0.0895]], "relaxed_in": "r²SCAN", "starting_structure": "a calculated one from the Open Quantum Materials Database"}, "values": {"conductivity_W_per_m_K": null}, "ground_state": {"method": "r²SCAN", "program": "our DFT code", "energy_above_hull_meV_per_atom": 55, "magnetic_order": "none"}, "notes_on_the_results": {"notes": ["No conductivity was calculated, since the Boltzmann equation needs every phonon to be real.", "There are imaginary modes at 2 of the 4 wavevectors that were calculated. The lowest calculated mode is 79i cm⁻¹ at q = (1/2, 1/2, 0). It has 78% of its kinetic energy on O and 21% on Sr, and moves the atoms mostly perpendicular to c. O moves furthest. So the crystal would distort at 0 K, unless zero-point motion prevents it. Heat can make such a structure stable, which harmonic phonons can't show."]}, "run_times": {"this_property": ["Our DFT code, r²SCAN single point (11 atoms, 200 k-points): 12 s on 4 vCPUs (AMD EPYC).", "Our DFT code, r²SCAN single point, 33 runs: from 10 s (11 atoms, 200 k-points) to 25 s (22 atoms, 100 k-points) on 16 vCPUs (AMD EPYC), summing to 10 min.", "Our DFT code, r²SCAN DFPT permittivity and Born charges with their ground state (11 atoms, 100 k-points, further k-points of its own for the field's response): 13 s on 16 vCPUs (AMD EPYC).", "phonopy, phonon spectrum and thermal properties from given force constants (11 atoms): 6 s on 4 vCPUs (Intel Xeon).", "phonopy, phonon density of states from given force constants (11 atoms): 3 s on 4 vCPUs (Intel Xeon).", "Together these used 2.9 vCPU-hours."]}}